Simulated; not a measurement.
{"formula": "Cu2NiSbS4", "space_group": "I-42m", "property": "magnetic ground state among collinear orders", "method": {"name": "r²SCAN", "program": "dft", "known_error": "On metals of V to Ni other than oxides and halides in our tests, it told rightly whether a magnet has a net moment or is an antiferromagnet in 82 of 96, made strong magnets' net moments 14% too large on average, and gave moments to 13 of 22 that have no magnetic order. Its competing phases and elements may have used any of our builds. Put on one zero, their energies agreed within 0.13 meV per atom in nine of ten, but about one magnetic run in fifty ended in another state."}, "notes": ["The moments are spins alone, and a site's is that within a sphere whose radius is about 0.4 of its atom's shortest bond.", "The values with spin–orbit coupling rest on a further run, with no atom moved and the spins started along c. All the others leave it out.", "Plain r²SCAN's moments in the antiferromagnetic metals that we tested were about right where the measured ones are large, but 1 to 2 μB too high where those are about 2 μB or less. Plain r²SCAN also gives moments, small or large, to many metals that have no magnetic order.", "Without a U, r²SCAN can turn an insulating sulfide or selenide with moments into a metal, as r²SCAN did GaV₄S₈ in our tests, though most such metals had no gap in HSE06 either."], "caution": "Some of these results are doubtful; see the notes after them.", "values": {"magnetic_order": "antiferromagnetic", "kind_of_order_is_decided_in_this_method": true, "net_moment_μB_per_formula_unit": 0.0, "site_moments_μB": {"Ni": [0.87, -0.87], "S": [0.03, -0.03]}, "with_spin_orbit": {"sizes_of_spin_moments_μB": {"Ni": 0.86}}, "without_it_on_the_same_k_points": {"sizes_of_spin_moments_μB": {"Ni": 0.87}}, "list_of_orders": [{"order": "the ground state's order (spins opposed in all of the Ni–Ni pairs at 5.45 Å and half at 6.45 Å)", "energy_meV_per_magnetic_atom": -19.0}, {"order": "spins opposed in none of the Ni–Ni pairs at 5.45 Å and all at 6.45 Å", "energy_meV_per_magnetic_atom": -16.2}, {"order": "spins opposed in half of the Ni–Ni pairs at 5.45 Å and half at 6.45 Å", "energy_meV_per_magnetic_atom": -13.8}, {"order": "parallel spins", "energy_meV_per_magnetic_atom": 0}]}, "structure": {"cell": {"a": 5.461, "c": 10.321}, "sites": [["Cu", "4d", 0, 0.5, 0.25], ["Ni", "2a", 0, 0, 0], ["Sb", "2b", 0, 0, 0.5], ["S", "8i", 0.2289, 0.2289, 0.1302]], "relaxed_in": "r²SCAN", "starting_structure": "a calculated one from the Alexandria database"}, "ground_state": {"method": "r²SCAN", "program": "dft", "energy_above_hull_meV_per_atom": 95}, "notes_on_the_results": {"notes": ["By their coarse meshes of k-points, the list's energies can be several meV off.", "Spins are opposed in all of the Ni–Ni pairs at 5.46 Å and in half at 6.45 Å. The spins form alternating (110) layers, 3.9 Å apart.", "This is the lowest state found from seven collinear starts. The list's distances and energies, per Ni, are from rougher runs with fewer k-points, on the structure relaxed from parallel spins. With the two compared states relaxed and with the full k-points, this state lies 17.9 meV per Ni below parallel spins. The list leaves out the state without moments, which lies at +83."]}}